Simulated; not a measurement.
{"formula": "VMnAs", "space_group": "P4/nmm", "property": "plasma frequency and Fermi velocity", "method": {"name": "r²SCAN", "program": "The DFT code and BoltzTraP2 26.3.1", "known_error": "In our tests on 28 metals, its plasma frequencies missed the measured ones by 13% in the median and were mostly too high, most of all in the magnets Fe and FeSn, at 1.7 and 2.6 times the measured."}, "notes": ["BoltzTraP2 interpolated the bands from 216 irreducible k-points. The sums over the Fermi surface are at 300 K, without spin–orbit coupling. The plasma frequency is Drude's, unscreened. All electrons are taken to have one mean free path λ, which isn't calculated. Correlations that make electrons heavier are left out.", "These are the figures of the magnetic order that is given, and can change much with that order.", "The remaining notes are on the crystal's structure and ground state.", "r²SCAN can give a metal moments that are too large, or that the real one lacks, and can choose the wrong order.", "r²SCAN's large moments on Mn made several metals' volumes over 5% too large in our tests."], "caution": "The crystal's structure or ground state is in some doubt; see the notes after the results.", "values": {"plasma_frequency_eV": 2.34, "rms_fermi_velocity_1e5_m_per_s": 2.86, "resistivity_times_mean_free_path_1e-16_ohm_m2": 26.7, "lowest_plasma_frequency_eV": 1.99, "highest_plasma_frequency_eV": 2.5, "resistivity_times_mean_free_path_along_best_axis_1e-16_ohm_m2": 24.0, "resistivity_times_mean_free_path_along_worst_axis_1e-16_ohm_m2": 34.3}, "structure": {"origin_choice": 2, "cell": {"a": 3.723, "c": 6.461}, "sites": [["V", "2a", 0.75, 0.25, 0], ["Mn", "2c", 0.25, 0.25, 0.3411], ["As", "2c", 0.25, 0.25, 0.7308]], "relaxed_in": "r²SCAN", "starting_structure": "a measured one from the Crystallography Open Database"}, "ground_state": {"method": "r²SCAN", "program": "dft", "energy_above_hull_meV_per_atom": 0, "magnetic_order": "antiferromagnetic"}, "notes_on_the_results": {"notes": ["The plasma frequency is 2.50 eV in the ab plane and 1.99 along c, with a root mean square of 2.34.", "The resistivity times λ is 24.0 × 10⁻¹⁶ Ω m² in the ab plane and 34.3 along c, with a harmonic mean of 26.7.", "The remaining notes are on the crystal's structure and ground state.", "Learned potentials relaxed some other structures of this formula and put them higher, and DFT didn't calculate them, so one may still be lower."]}, "run_times": {"this_property": ["r²SCAN single point with band energies (6 atoms, 968 k-points, bands at 90 k-points, spin-polarised): 89 s on 4 vCPUs (AMD EPYC).", "r²SCAN single point with band energies, 2 runs (6 atoms, 968 k-points, spin-polarised): 22 s (bands at 320 k-points) and 24 s (bands at 216 k-points) on 16 vCPUs (AMD EPYC).", "BoltzTraP2, band interpolation and Boltzmann transport, 2 runs (6 atoms, 6 bands): 5 s (90 irreducible k-points) and 5 s (216 irreducible k-points) on 4 vCPUs (AMD EPYC).", "Together these used 19 vCPU-minutes."]}}